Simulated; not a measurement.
{"formula": "RbCeS2Cl", "space_group": "P2_1/m", "property": "effective masses", "method": {"name": "r²SCAN+rVV10 without spin–orbit coupling or phonons, as the bare bands' conductivity masses, averaged over each edge's carriers at 300 K", "program": "The DFT code and BoltzTraP2 26.3.1"}, "notes": ["A carrier's mass is the harmonic mean over directions.", "The distance to the next band is the least at one k-point, among the states within 0.1 eV of the edge.", "A density-of-states mass gives the effective density of states at 300 K, and can lie under the conductivity mass where a band isn't parabolic.", "Values are capped at 50 mₑ. A heavier mass is only rough, and the interpolation's noise can make it far too light.", "Coordinates of k are in the reciprocal axes of the conventional cell.", "The remaining notes are on the crystal's structure and ground state.", "The gap in r²SCAN+rVV10 is typically 20 to 30% too narrow, by our tests."], "caution": "Some of these results are doubtful; see the notes after them.", "values": {"electron_mass_mₑ": "over 50", "electron_masses_by_direction_mₑ": {"along b": "over 50", "at 2° from a": "over 50", "at 2° from the normal to the ab plane": "over 50"}, "electron_density_of_states_mass_mₑ": 31, "effective_density_of_conduction_states_at_300_K_per_cm3": 4.3e+21, "conduction_bottom_at": "Γ", "distance_to_the_next_conduction_band_eV": 0.0, "hole_mass_mₑ": 3.0, "hole_masses_by_direction_mₑ": {"along a": 1.4, "along b": 3.6, "normal to the ab plane": "over 50"}, "hole_density_of_states_mass_mₑ": 4.1, "effective_density_of_valence_states_at_300_K_per_cm3": 2.1e+20, "valence_top_at": "zone-boundary point k = (0.5, 0, −0.5)", "distance_to_the_next_valence_band_eV": 0.09}, "structure": {"cell": {"a": 8.443, "b": 4.096, "c": 8.927, "beta": 97.48}, "sites": [["Rb", "2e", 0.1591, 0.25, 0.2803], ["Ce", "2e", 0.6703, 0.25, 0.1469], ["S", "2e", 0.1397, 0.25, 0.8936], ["S", "2e", 0.5483, 0.25, 0.8414], ["Cl", "2e", 0.7798, 0.25, 0.4409]], "relaxed_in": "r²SCAN+rVV10", "starting_structure": "a calculated one from the Alexandria database"}, "ground_state": {"method": "r²SCAN+rVV10", "program": "dft", "energy_above_hull_meV_per_atom": 120, "magnetic_order": "none"}, "notes_on_the_results": {"notes": ["The conduction band comes within 0.02 eV of its bottom at the zone-boundary point k = (0.5, 0, −0.5) too.", "Electrons, whose edge lies at Γ: 77 mₑ along b, 910 at 2° from a and 5300 at 2° from the normal to the ab plane, with a harmonic mean of 210. Their band comes within 0.02 eV of that edge at the zone-boundary point k = (0.5, 0, −0.5), where the gap counts as direct. Their density-of-states mass, with all bands and valleys, is 31.0 mₑ. At the edge's own wavevector, the next band lies 0.05 eV higher. Among the states within 0.1 eV of the edge, that vertical distance falls to zero.", "Holes, whose edge lies at the zone-boundary point k = (0.5, 0, −0.5): 1.43 mₑ along a, 3.57 along b and 93 normal to the ab plane, with a harmonic mean of 3.03. Their density-of-states mass, with all bands and valleys, is 4.15 mₑ. At the edge's own wavevector, the next band lies 0.27 eV lower. Among the states within 0.1 eV of the edge, that vertical distance falls to about 0.09 eV.", "HSE06 puts the conduction bottom near k = (0.4, 0.43, 0.4), so the electrons' masses may differ from these.", "The conduction band may be cerium's 4f, which r²SCAN misplaces.", "The remaining notes are on the crystal's structure and ground state.", "The crystal's relaxation moved far from the starting structure."], "on_the_method": {"known_error": "We have no test on bands as narrow as its electrons' and holes', whose masses depend strongly on the functional, and whose real carriers often hop as small polarons."}}, "run_times": {"this_property": ["r²SCAN+rVV10 single point with band energies, 5 runs (10 atoms, 36 k-points): from 8 s (bands at 56 k-points) to 17 s (bands at 320 k-points) on 16 vCPUs, summing to 63 s.", "BoltzTraP2, band interpolation and Boltzmann transport (10 atoms, 18 bands, 503 irreducible k-points): 8 s on 4 vCPUs (Intel Xeon).", "Together these used 17 vCPU-minutes."]}}